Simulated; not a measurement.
{"formula": "Y2Cu3Ag", "space_group": "P4mm", "property": "relaxed structure and formation energy", "method": {"name": "r²SCAN", "program": "dft", "known_error": "On alloys and other crystals with few anions or none in our tests, it missed measured formation enthalpies by 0.05 eV per atom and volumes by 1.5% on average. Its competing phases and elements may have used any of our builds. Put on one zero, their energies agreed within 0.13 meV per atom in nine of ten, but about one magnetic run in fifty ended in another state."}, "notes": ["A learned potential took the relaxation's first steps, and DFT finished it. No distortion of lower symmetry was looked for, except any that an order of spins or orbitals brings, so the crystal may be unstable against one.", "The hull is built from a list of measured and predicted phases of these elements, in the same method. Most of those were relaxed by a learned potential and then loosely by DFT, which in a few left the potential's cell as it was.", "In our tests the cohesive energies of 22 transition metals missed by 0.4 eV per atom on average, and a compound carries its elements' errors in proportion.", "The states at the Fermi level are averaged over about 0.1 eV.", "A label such as Y1 counts that element's sites, in the structure's order.", "The formation energy is relative to hcp Y (ferromagnetic in r²SCAN, unlike the real metal; the moments lower that metal by about 40 meV per Y atom), fcc Cu and fcc Ag.", "Our list of phases has no other structure of this formula, so none was compared."], "values": {"formation_energy_eV_per_atom": -0.164, "energy_above_hull_meV_per_atom": 98, "cohesive_energy_eV_per_atom": 3.96, "band_gap_eV": 0.0, "states_at_fermi_level_per_eV_per_atom": 0.38, "unenhanced_sommerfeld_coefficient_mJ_per_K2_per_mol_of_atoms": 0.89, "density_g_per_cm3": 7.16, "volume_Å3_per_atom": 18.4, "magnetic_order": "none", "dimensions_of_bonding": 3, "is_polar": true, "nearest_neighbours_Å": {"Cu–Cu": 2.77, "Y–Cu": 2.78, "Cu–Ag": 2.81}, "neighbours": {"Y1": "6 Cu (1 at 2.78, 4 at 2.92 and 1 at 3.05 Å), 4 Ag at 3.03 Å and 4 Y at 3.51 Å", "Y2": "9 Cu (1 at 2.78, 4 at 2.92 and 4 at 2.95 Å), 1 Ag at 2.91 Å and 4 Y at 3.51 Å", "Cu1": "5 Cu (4 at 2.77 and 1 at 3.14 Å) and 5 Y (1 at 2.78 and 4 at 2.92 Å)", "Cu2": "4 Ag at 2.81 Å, 5 Y (4 at 2.95 and 1 at 3.05 Å) and 1 Cu at 3.14 Å", "Cu3": "4 Cu at 2.77 Å, 5 Y (1 at 2.78 and 4 at 2.92 Å) and 1 Ag at 3.28 Å", "Ag": "5 Cu (4 at 2.81 and 1 at 3.28 Å) and 5 Y (1 at 2.91 and 4 at 3.03 Å)"}, "shortest_distances_of_other_pairs_Å": {"Ag–Ag": 3.51}, "lowest_mixture_of_other_formulas": [{"formula": "YCu2", "space_group": "Imma", "share_of_atoms": 0.75, "formation_energy_eV_per_atom": -0.244, "structure_is_from": "the Materials Project"}, {"formula": "YAg2", "space_group": "I4/mmm", "share_of_atoms": 0.25, "formation_energy_eV_per_atom": -0.315, "structure_is_from": "the Materials Project"}], "energy_above_that_mixture_meV_per_atom": 98}, "structure": {"cell": {"a": 3.509, "c": 8.965}, "sites": [["Y", "1a", 0, 0, 0], ["Y", "1b", 0.5, 0.5, 0.4811], ["Cu", "1a", 0, 0, 0.3098], ["Cu", "1a", 0, 0, 0.6596], ["Cu", "1b", 0.5, 0.5, 0.1715], ["Ag", "1b", 0.5, 0.5, 0.8059]], "relaxed_in": "r²SCAN", "before_relaxation": {"source": "a calculated one from the Open Quantum Materials Database", "space_group": "P4mm", "cell": {"a": 3.548, "c": 8.911}, "sites": [["Y", "1a", 0, 0, 0], ["Y", "1b", 0.5, 0.5, 0.4813], ["Cu", "1a", 0, 0, 0.3157], ["Cu", "1a", 0, 0, 0.6542], ["Cu", "1b", 0.5, 0.5, 0.1678], ["Ag", "1b", 0.5, 0.5, 0.8092]]}}, "notes_on_the_results": {"notes": ["No lower state came from starting with parallel spins."]}, "run_times": {"relaxation_and_ground_state": ["The learned potential PET-MAD, first guess at the structure, which DFT may not use (6 atoms): 15 s on 4 vCPUs (AMD EPYC).", "r²SCAN single point, 5 runs (6 atoms): from 11 s (100 k-points, spin-polarised) to 24 s (294 k-points, spin-polarised, light settings) on 4 vCPUs (Intel Xeon), summing to 88 s.", "r²SCAN relaxation (6 atoms, 384 k-points, 5 steps): 22 s on 4 vCPUs (Intel Xeon).", "r²SCAN single point with band energies (6 atoms, 384 k-points, bands at 205 k-points): 27 s on 4 vCPUs (Intel Xeon).", "Together these used 10 vCPU-minutes."]}}